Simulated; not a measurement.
{"formula": "CuMgP4O12", "space_group": "C2/c", "property": "shifts of the vibrations at Γ with pressure", "method": {"name": "harmonic modes at Γ, from force constants by displacements in r²SCAN, in cells with 2% less and more volume, with the shape and atoms relaxed, in the same magnetic order", "program": "The DFT code, with our own scripts for the modes and their slopes", "known_error": "We haven't tested a magnet's slopes against measurement, but in 14 insulators without moments, half of 62 measured slopes, all under 10 cm⁻¹ per GPa, were met within 0.4."}, "notes": ["A Grüneisen parameter is −d ln ν/d ln V, and a slope is that times the frequency over the bulk modulus, both at zero pressure and 0 K.", "In our tests, two codes' Grüneisen parameters differed by up to 0.15 for lines above 170 cm⁻¹, and mostly by up to 0.4 for those from 90 to 150, and none under 90 was compared. For a line near 90 cm⁻¹ that pressure softens fast, they were −5.9 and −4.4.", "Polar modes are taken at their transverse frequencies.", "The cell's angles change too, so the axes' changes needn't add up to the volume's.", "The remaining notes are on the crystal's structure and ground state.", "r²SCAN can choose the wrong magnetic order, or give one to a crystal that really has none."], "caution": "The crystal's structure or ground state is in some doubt; see the notes after the results.", "values": {"highest_mode_slope_cm-1_per_GPa": 4.5, "highest_mode_gruneisen_parameter": 0.23, "least_gruneisen_parameter_of_modes_from_50_cm-1": -0.1, "modes": [{"frequency_cm-1": 87, "symmetry": "Ag", "allowed_in": "Raman", "gruneisen_parameter": 3.5, "slope_cm-1_per_GPa": 4.6, "kinetic_energy_and_motion": "O 95%; bends P₄O₁₂ groups"}, {"frequency_cm-1": 91, "symmetry": "Ag", "allowed_in": "Raman", "gruneisen_parameter": -0.1, "slope_cm-1_per_GPa": -0.1, "kinetic_energy_and_motion": "O 78%, P 22%; turns P₄O₁₂ groups"}, {"frequency_cm-1": 91, "symmetry": "Bg", "allowed_in": "Raman", "gruneisen_parameter": 2.3, "slope_cm-1_per_GPa": 3.2, "kinetic_energy_and_motion": "O 84%; bends P₄O₁₂ groups"}, {"frequency_cm-1": 94, "symmetry": "Bu", "allowed_in": "infrared", "gruneisen_parameter": 0.9, "slope_cm-1_per_GPa": 1.2, "kinetic_energy_and_motion": "O 69%, P 24%"}, {"frequency_cm-1": 105, "symmetry": "Bg", "allowed_in": "Raman", "gruneisen_parameter": -0.1, "slope_cm-1_per_GPa": -0.2, "kinetic_energy_and_motion": "O 74%, P 24%; turns P₄O₁₂ groups"}, {"frequency_cm-1": 113, "symmetry": "Au", "allowed_in": "infrared", "gruneisen_parameter": 2.4, "slope_cm-1_per_GPa": 4.0, "kinetic_energy_and_motion": "O 51%, P 28%, Cu 20%; shifts P₄O₁₂ groups"}, {"frequency_cm-1": 116, "symmetry": "Bg", "allowed_in": "Raman", "gruneisen_parameter": 0.6, "slope_cm-1_per_GPa": 1.1, "kinetic_energy_and_motion": "O 81%, P 17%; turns P₄O₁₂ groups"}, {"frequency_cm-1": 134, "symmetry": "Au", "allowed_in": "infrared", "gruneisen_parameter": 1.3, "slope_cm-1_per_GPa": 2.7, "kinetic_energy_and_motion": "O 46%, Cu 35%, P 19%"}, {"frequency_cm-1": 138, "symmetry": "Au", "allowed_in": "infrared", "gruneisen_parameter": 0.4, "slope_cm-1_per_GPa": 0.9, "kinetic_energy_and_motion": "O 48%, Cu 30%, P 21%"}, {"frequency_cm-1": 139, "symmetry": "Bu", "allowed_in": "infrared", "gruneisen_parameter": 1.0, "slope_cm-1_per_GPa": 2.1, "kinetic_energy_and_motion": "Cu 61%, O 27%"}, {"frequency_cm-1": 147, "symmetry": "Bg", "allowed_in": "Raman", "gruneisen_parameter": 1.3, "slope_cm-1_per_GPa": 2.8, "kinetic_energy_and_motion": "O 69%, P 26%"}, {"frequency_cm-1": 158, "symmetry": "Ag", "allowed_in": "Raman", "gruneisen_parameter": 0.9, "slope_cm-1_per_GPa": 2.0, "kinetic_energy_and_motion": "O 73%, P 25%; turns P₄O₁₂ groups"}, {"frequency_cm-1": 161, "symmetry": "Bu", "allowed_in": "infrared", "gruneisen_parameter": 1.4, "slope_cm-1_per_GPa": 3.3, "kinetic_energy_and_motion": "O 49%, Cu 38%"}, {"frequency_cm-1": 169, "symmetry": "Au", "allowed_in": "infrared", "gruneisen_parameter": 1.1, "slope_cm-1_per_GPa": 2.8, "kinetic_energy_and_motion": "Cu 53%, O 35%"}, {"frequency_cm-1": 174, "symmetry": "Ag", "allowed_in": "Raman", "gruneisen_parameter": 1.0, "slope_cm-1_per_GPa": 2.6, "kinetic_energy_and_motion": "O 73%, P 24%; turns P₄O₁₂ groups"}, {"frequency_cm-1": 183, "symmetry": "Bu", "allowed_in": "infrared", "gruneisen_parameter": 0.81, "slope_cm-1_per_GPa": 2.2, "kinetic_energy_and_motion": "O 54%, Cu 30%; bends P₄O₁₂ groups"}, {"frequency_cm-1": 189, "symmetry": "Bg", "allowed_in": "Raman", "gruneisen_parameter": 1.52, "slope_cm-1_per_GPa": 4.3, "kinetic_energy_and_motion": "O 87%; bends P₄O₁₂ groups"}, {"frequency_cm-1": 193, "symmetry": "Au", "allowed_in": "infrared", "gruneisen_parameter": 0.47, "slope_cm-1_per_GPa": 1.4, "kinetic_energy_and_motion": "Cu 54%, O 37%"}, {"frequency_cm-1": 194, "symmetry": "Bu", "allowed_in": "infrared", "gruneisen_parameter": 0.85, "slope_cm-1_per_GPa": 2.5, "kinetic_energy_and_motion": "O 72%, Cu 17%; bends P₄O₁₂ groups"}, {"frequency_cm-1": 202, "symmetry": "Au", "allowed_in": "infrared", "gruneisen_parameter": 0.13, "slope_cm-1_per_GPa": 0.4, "kinetic_energy_and_motion": "O 86%; bends P₄O₁₂ groups"}, {"frequency_cm-1": 214, "symmetry": "Au", "allowed_in": "infrared", "gruneisen_parameter": 1.04, "slope_cm-1_per_GPa": 3.3, "kinetic_energy_and_motion": "O 85%; bends P₄O₁₂ groups"}, {"frequency_cm-1": 216, "symmetry": "Bg", "allowed_in": "Raman", "gruneisen_parameter": 0.71, "slope_cm-1_per_GPa": 2.3, "kinetic_energy_and_motion": "O 70%, Mg 15%; bends P₄O₁₂ groups"}, {"frequency_cm-1": 219, "symmetry": "Bu", "allowed_in": "infrared", "gruneisen_parameter": 0.41, "slope_cm-1_per_GPa": 1.3, "kinetic_energy_and_motion": "O 53%, Cu 37%"}, {"frequency_cm-1": 220, "symmetry": "Ag", "allowed_in": "Raman", "gruneisen_parameter": 1.13, "slope_cm-1_per_GPa": 3.7, "kinetic_energy_and_motion": "O 65%, P 34%"}, {"frequency_cm-1": 229, "symmetry": "Ag", "allowed_in": "Raman", "gruneisen_parameter": 0.65, "slope_cm-1_per_GPa": 2.2, "kinetic_energy_and_motion": "O 55%, Mg 29%, P 15%; bends P₄O₁₂ groups"}, {"frequency_cm-1": 234, "symmetry": "Bg", "allowed_in": "Raman", "gruneisen_parameter": 0.28, "slope_cm-1_per_GPa": 1.0, "kinetic_energy_and_motion": "O 57%, P 25%, Mg 17%; bends P₄O₁₂ groups"}, {"frequency_cm-1": 236, "symmetry": "Ag", "allowed_in": "Raman", "gruneisen_parameter": 0.35, "slope_cm-1_per_GPa": 1.2, "kinetic_energy_and_motion": "O 88%; bends P₄O₁₂ groups"}, {"frequency_cm-1": 240, "symmetry": "Bu", "allowed_in": "infrared", "gruneisen_parameter": 0.48, "slope_cm-1_per_GPa": 1.7, "kinetic_energy_and_motion": "O 63%, Cu 25%; bends P₄O₁₂ groups"}, {"frequency_cm-1": 241, "symmetry": "Au", "allowed_in": "infrared", "gruneisen_parameter": 0.6, "slope_cm-1_per_GPa": 2.2, "kinetic_energy_and_motion": "O 59%, Cu 32%"}, {"frequency_cm-1": 282, "symmetry": "Bu", "allowed_in": "infrared", "gruneisen_parameter": 0.72, "slope_cm-1_per_GPa": 3.1, "kinetic_energy_and_motion": "O 52%, Mg 35%"}, {"frequency_cm-1": 285, "symmetry": "Bg", "allowed_in": "Raman", "gruneisen_parameter": 1.07, "slope_cm-1_per_GPa": 4.6, "kinetic_energy_and_motion": "Mg 47%, O 46%"}, {"frequency_cm-1": 288, "symmetry": "Au", "allowed_in": "infrared", "gruneisen_parameter": 0.64, "slope_cm-1_per_GPa": 2.8, "kinetic_energy_and_motion": "O 61%, Cu 17%, Mg 16%; bends P₄O₁₂ groups"}, {"frequency_cm-1": 290, "symmetry": "Bu", "allowed_in": "infrared", "gruneisen_parameter": 1.03, "slope_cm-1_per_GPa": 4.5, "kinetic_energy_and_motion": "O 68%; bends P₄O₁₂ groups"}, {"frequency_cm-1": 297, "symmetry": "Ag", "allowed_in": "Raman", "gruneisen_parameter": 1.44, "slope_cm-1_per_GPa": 6.4, "kinetic_energy_and_motion": "O 49%, Mg 40%; bends P₄O₁₂ groups"}, {"frequency_cm-1": 311, "symmetry": "Bg", "allowed_in": "Raman", "gruneisen_parameter": 0.64, "slope_cm-1_per_GPa": 3.0, "kinetic_energy_and_motion": "O 91%; bends P₄O₁₂ groups"}, {"frequency_cm-1": 316, "symmetry": "Au", "allowed_in": "infrared", "gruneisen_parameter": 1.14, "slope_cm-1_per_GPa": 5.4, "kinetic_energy_and_motion": "O 68%, Mg 22%; bends P₄O₁₂ groups"}, {"frequency_cm-1": 320, "symmetry": "Bu", "allowed_in": "infrared", "gruneisen_parameter": 0.88, "slope_cm-1_per_GPa": 4.2, "kinetic_energy_and_motion": "Mg 49%, O 35%"}, {"frequency_cm-1": 326, "symmetry": "Bg", "allowed_in": "Raman", "gruneisen_parameter": 0.87, "slope_cm-1_per_GPa": 4.3, "kinetic_energy_and_motion": "O 45%, Mg 44%"}, {"frequency_cm-1": 331, "symmetry": "Ag", "allowed_in": "Raman", "gruneisen_parameter": 0.54, "slope_cm-1_per_GPa": 2.7, "kinetic_energy_and_motion": "O 88%; bends P₄O₁₂ groups"}, {"frequency_cm-1": 334, "symmetry": "Bu", "allowed_in": "infrared", "gruneisen_parameter": 0.91, "slope_cm-1_per_GPa": 4.5, "kinetic_energy_and_motion": "O 70%, Mg 26%; bends P₄O₁₂ groups"}, {"frequency_cm-1": 347, "symmetry": "Ag", "allowed_in": "Raman", "gruneisen_parameter": 0.92, "slope_cm-1_per_GPa": 4.8, "kinetic_energy_and_motion": "O 90%; bends P₄O₁₂ groups"}, {"frequency_cm-1": 348, "symmetry": "Au", "allowed_in": "infrared", "gruneisen_parameter": 1.05, "slope_cm-1_per_GPa": 5.5, "kinetic_energy_and_motion": "O 62%, Mg 22%; bends P₄O₁₂ groups"}, {"frequency_cm-1": 350, "symmetry": "Bu", "allowed_in": "infrared", "gruneisen_parameter": 0.4, "slope_cm-1_per_GPa": 2.1, "kinetic_energy_and_motion": "O 87%; bends P₄O₁₂ groups"}, {"frequency_cm-1": 354, "symmetry": "Au", "allowed_in": "infrared", "gruneisen_parameter": 0.64, "slope_cm-1_per_GPa": 3.4, "kinetic_energy_and_motion": "O 91%; bends P₄O₁₂ groups"}, {"frequency_cm-1": 356, "symmetry": "Bg", "allowed_in": "Raman", "gruneisen_parameter": 0.93, "slope_cm-1_per_GPa": 5.0, "kinetic_energy_and_motion": "O 61%, Mg 25%; bends P₄O₁₂ groups"}, {"frequency_cm-1": 377, "symmetry": "Ag", "allowed_in": "Raman", "gruneisen_parameter": 0.47, "slope_cm-1_per_GPa": 2.7, "kinetic_energy_and_motion": "O 81%, P 18%; bends P₄O₁₂ groups"}, {"frequency_cm-1": 378, "symmetry": "Bu", "allowed_in": "infrared", "gruneisen_parameter": 0.57, "slope_cm-1_per_GPa": 3.2, "kinetic_energy_and_motion": "O 84%; bends P₄O₁₂ groups"}, {"frequency_cm-1": 385, "symmetry": "Au", "allowed_in": "infrared", "gruneisen_parameter": 0.74, "slope_cm-1_per_GPa": 4.3, "kinetic_energy_and_motion": "O 84%; bends P₄O₁₂ groups"}, {"frequency_cm-1": 393, "symmetry": "Bg", "allowed_in": "Raman", "gruneisen_parameter": 0.62, "slope_cm-1_per_GPa": 3.7, "kinetic_energy_and_motion": "O 79%; bends P₄O₁₂ groups"}, {"frequency_cm-1": 396, "symmetry": "Bu", "allowed_in": "infrared", "gruneisen_parameter": 0.86, "slope_cm-1_per_GPa": 5.1, "kinetic_energy_and_motion": "O 79%; bends P₄O₁₂ groups"}, {"frequency_cm-1": 399, "symmetry": "Au", "allowed_in": "infrared", "gruneisen_parameter": 0.9, "slope_cm-1_per_GPa": 5.4, "kinetic_energy_and_motion": "O 90%; bends P₄O₁₂ groups"}, {"frequency_cm-1": 416, "symmetry": "Ag", "allowed_in": "Raman", "gruneisen_parameter": 0.59, "slope_cm-1_per_GPa": 3.7, "kinetic_energy_and_motion": "O 71%, P 17%; bends P₄O₁₂ groups"}, {"frequency_cm-1": 423, "symmetry": "Bg", "allowed_in": "Raman", "gruneisen_parameter": 0.56, "slope_cm-1_per_GPa": 3.6, "kinetic_energy_and_motion": "O 70%, P 23%; bends P₄O₁₂ groups"}, {"frequency_cm-1": 431, "symmetry": "Bg", "allowed_in": "Raman", "gruneisen_parameter": 0.28, "slope_cm-1_per_GPa": 1.8, "kinetic_energy_and_motion": "O 83%, P 15%; bends P₄O₁₂ groups"}, {"frequency_cm-1": 445, "symmetry": "Ag", "allowed_in": "Raman", "gruneisen_parameter": 0.42, "slope_cm-1_per_GPa": 2.8, "kinetic_energy_and_motion": "O 93%; bends P₄O₁₂ groups"}, {"frequency_cm-1": 456, "symmetry": "Bg", "allowed_in": "Raman", "gruneisen_parameter": 0.27, "slope_cm-1_per_GPa": 1.8, "kinetic_energy_and_motion": "O 59%, P 38%; bends P₄O₁₂ groups"}, {"frequency_cm-1": 457, "symmetry": "Ag", "allowed_in": "Raman", "gruneisen_parameter": 0.28, "slope_cm-1_per_GPa": 1.9, "kinetic_energy_and_motion": "O 59%, P 41%; bends P₄O₁₂ groups"}, {"frequency_cm-1": 457, "symmetry": "Au", "allowed_in": "infrared", "gruneisen_parameter": 0.21, "slope_cm-1_per_GPa": 1.5, "kinetic_energy_and_motion": "O 59%, P 38%; bends P₄O₁₂ groups"}, {"frequency_cm-1": 464, "symmetry": "Bu", "allowed_in": "infrared", "gruneisen_parameter": 0.44, "slope_cm-1_per_GPa": 3.1, "kinetic_energy_and_motion": "O 54%, P 32%; bends P₄O₁₂ groups"}, {"frequency_cm-1": 478, "symmetry": "Ag", "allowed_in": "Raman", "gruneisen_parameter": 0.1, "slope_cm-1_per_GPa": 0.8, "kinetic_energy_and_motion": "O 65%, P 34%; bends P₄O₁₂ groups"}, {"frequency_cm-1": 498, "symmetry": "Bu", "allowed_in": "infrared", "gruneisen_parameter": 0.41, "slope_cm-1_per_GPa": 3.1, "kinetic_energy_and_motion": "O 63%, P 34%; bends P₄O₁₂ groups"}, {"frequency_cm-1": 500, "symmetry": "Au", "allowed_in": "infrared", "gruneisen_parameter": 0.13, "slope_cm-1_per_GPa": 1.0, "kinetic_energy_and_motion": "O 55%, P 38%; bends P₄O₁₂ groups"}, {"frequency_cm-1": 520, "symmetry": "Bu", "allowed_in": "infrared", "gruneisen_parameter": 0.23, "slope_cm-1_per_GPa": 1.8, "kinetic_energy_and_motion": "O 70%, P 28%; bends P₄O₁₂ groups"}, {"frequency_cm-1": 528, "symmetry": "Bg", "allowed_in": "Raman", "gruneisen_parameter": 0.24, "slope_cm-1_per_GPa": 1.9, "kinetic_energy_and_motion": "O 69%, P 24%; bends P₄O₁₂ groups"}, {"frequency_cm-1": 534, "symmetry": "Au", "allowed_in": "infrared", "gruneisen_parameter": 0.56, "slope_cm-1_per_GPa": 4.5, "kinetic_energy_and_motion": "O 90%; bends P₄O₁₂ groups"}, {"frequency_cm-1": 534, "symmetry": "Bu", "allowed_in": "infrared", "gruneisen_parameter": 0.47, "slope_cm-1_per_GPa": 3.8, "kinetic_energy_and_motion": "O 79%, P 18%; bends P₄O₁₂ groups"}, {"frequency_cm-1": 553, "symmetry": "Au", "allowed_in": "infrared", "gruneisen_parameter": 0.43, "slope_cm-1_per_GPa": 3.5, "kinetic_energy_and_motion": "O 66%, P 29%; bends P₄O₁₂ groups"}, {"frequency_cm-1": 567, "symmetry": "Ag", "allowed_in": "Raman", "gruneisen_parameter": 0.27, "slope_cm-1_per_GPa": 2.3, "kinetic_energy_and_motion": "O 78%, P 22%; bends P₄O₁₂ groups"}, {"frequency_cm-1": 568, "symmetry": "Bg", "allowed_in": "Raman", "gruneisen_parameter": 0.32, "slope_cm-1_per_GPa": 2.8, "kinetic_energy_and_motion": "O 79%, P 17%; bends P₄O₁₂ groups"}, {"frequency_cm-1": 569, "symmetry": "Au", "allowed_in": "infrared", "gruneisen_parameter": 0.2, "slope_cm-1_per_GPa": 1.7, "kinetic_energy_and_motion": "O 64%, P 34%; bends P₄O₁₂ groups"}, {"frequency_cm-1": 578, "symmetry": "Bg", "allowed_in": "Raman", "gruneisen_parameter": 0.28, "slope_cm-1_per_GPa": 2.4, "kinetic_energy_and_motion": "O 81%, P 19%; bends P₄O₁₂ groups"}, {"frequency_cm-1": 584, "symmetry": "Bu", "allowed_in": "infrared", "gruneisen_parameter": 0.32, "slope_cm-1_per_GPa": 2.8, "kinetic_energy_and_motion": "O 66%, P 29%; bends P₄O₁₂ groups"}, {"frequency_cm-1": 588, "symmetry": "Ag", "allowed_in": "Raman", "gruneisen_parameter": 0.4, "slope_cm-1_per_GPa": 3.5, "kinetic_energy_and_motion": "O 78%, P 18%; bends P₄O₁₂ groups"}, {"frequency_cm-1": 651, "symmetry": "Bg", "allowed_in": "Raman", "gruneisen_parameter": 0.31, "slope_cm-1_per_GPa": 3.0, "kinetic_energy_and_motion": "P 50%, O 48%; stretches P–O symmetrically"}, {"frequency_cm-1": 669, "symmetry": "Ag", "allowed_in": "Raman", "gruneisen_parameter": 0.33, "slope_cm-1_per_GPa": 3.3, "kinetic_energy_and_motion": "O 51%, P 48%; stretches P–O symmetrically"}, {"frequency_cm-1": 696, "symmetry": "Bu", "allowed_in": "infrared", "gruneisen_parameter": 0.18, "slope_cm-1_per_GPa": 1.9, "kinetic_energy_and_motion": "P 65%, O 35%; stretches P–O"}, {"frequency_cm-1": 705, "symmetry": "Au", "allowed_in": "infrared", "gruneisen_parameter": 0.24, "slope_cm-1_per_GPa": 2.6, "kinetic_energy_and_motion": "P 63%, O 36%; stretches P–O"}, {"frequency_cm-1": 731, "symmetry": "Au", "allowed_in": "infrared", "gruneisen_parameter": 0.48, "slope_cm-1_per_GPa": 5.2, "kinetic_energy_and_motion": "P 51%, O 48%; stretches P–O"}, {"frequency_cm-1": 732, "symmetry": "Bu", "allowed_in": "infrared", "gruneisen_parameter": 0.44, "slope_cm-1_per_GPa": 4.9, "kinetic_energy_and_motion": "P 55%, O 45%; stretches P–O"}, {"frequency_cm-1": 781, "symmetry": "Ag", "allowed_in": "Raman", "gruneisen_parameter": 0.39, "slope_cm-1_per_GPa": 4.6, "kinetic_energy_and_motion": "P 72%, O 28%; stretches P–O"}, {"frequency_cm-1": 807, "symmetry": "Bg", "allowed_in": "Raman", "gruneisen_parameter": 0.34, "slope_cm-1_per_GPa": 4.1, "kinetic_energy_and_motion": "P 72%, O 28%; stretches P–O"}, {"frequency_cm-1": 921, "symmetry": "Ag", "allowed_in": "Raman", "gruneisen_parameter": 0.34, "slope_cm-1_per_GPa": 4.8, "kinetic_energy_and_motion": "O 87%; stretches P–O antisymmetrically"}, {"frequency_cm-1": 921, "symmetry": "Bg", "allowed_in": "Raman", "gruneisen_parameter": 0.34, "slope_cm-1_per_GPa": 4.7, "kinetic_energy_and_motion": "O 87%; stretches P–O antisymmetrically"}, {"frequency_cm-1": 1010, "symmetry": "Bu", "allowed_in": "infrared", "gruneisen_parameter": 0.24, "slope_cm-1_per_GPa": 3.6, "kinetic_energy_and_motion": "O 80%, P 20%; stretches P–O"}, {"frequency_cm-1": 1015, "symmetry": "Bu", "allowed_in": "infrared", "gruneisen_parameter": 0.34, "slope_cm-1_per_GPa": 5.2, "kinetic_energy_and_motion": "O 74%, P 25%; stretches P–O"}, {"frequency_cm-1": 1020, "symmetry": "Au", "allowed_in": "infrared", "gruneisen_parameter": 0.21, "slope_cm-1_per_GPa": 3.2, "kinetic_energy_and_motion": "O 73%, P 26%; stretches P–O"}, {"frequency_cm-1": 1024, "symmetry": "Ag", "allowed_in": "Raman", "gruneisen_parameter": 0.37, "slope_cm-1_per_GPa": 5.7, "kinetic_energy_and_motion": "O 69%, P 31%; stretches P–O"}, {"frequency_cm-1": 1029, "symmetry": "Au", "allowed_in": "infrared", "gruneisen_parameter": 0.37, "slope_cm-1_per_GPa": 5.8, "kinetic_energy_and_motion": "O 77%, P 22%; stretches P–O"}, {"frequency_cm-1": 1046, "symmetry": "Bg", "allowed_in": "Raman", "gruneisen_parameter": 0.34, "slope_cm-1_per_GPa": 5.3, "kinetic_energy_and_motion": "O 71%, P 29%; stretches P–O"}, {"frequency_cm-1": 1072, "symmetry": "Ag", "allowed_in": "Raman", "gruneisen_parameter": 0.18, "slope_cm-1_per_GPa": 3.0, "kinetic_energy_and_motion": "O 96%; stretches P–O"}, {"frequency_cm-1": 1082, "symmetry": "Bu", "allowed_in": "infrared", "gruneisen_parameter": 0.31, "slope_cm-1_per_GPa": 5.0, "kinetic_energy_and_motion": "O 79%, P 20%; stretches P–O"}, {"frequency_cm-1": 1088, "symmetry": "Bg", "allowed_in": "Raman", "gruneisen_parameter": 0.16, "slope_cm-1_per_GPa": 2.6, "kinetic_energy_and_motion": "O 90%; stretches P–O"}, {"frequency_cm-1": 1093, "symmetry": "Au", "allowed_in": "infrared", "gruneisen_parameter": 0.31, "slope_cm-1_per_GPa": 5.2, "kinetic_energy_and_motion": "O 80%, P 20%; stretches P–O"}, {"frequency_cm-1": 1142, "symmetry": "Au", "allowed_in": "infrared", "gruneisen_parameter": 0.3, "slope_cm-1_per_GPa": 5.2, "kinetic_energy_and_motion": "O 80%, P 20%; stretches P–O"}, {"frequency_cm-1": 1143, "symmetry": "Bu", "allowed_in": "infrared", "gruneisen_parameter": 0.32, "slope_cm-1_per_GPa": 5.4, "kinetic_energy_and_motion": "O 79%, P 21%; stretches P–O"}, {"frequency_cm-1": 1155, "symmetry": "Bg", "allowed_in": "Raman", "gruneisen_parameter": 0.35, "slope_cm-1_per_GPa": 6.2, "kinetic_energy_and_motion": "O 70%, P 30%; stretches P–O"}, {"frequency_cm-1": 1175, "symmetry": "Ag", "allowed_in": "Raman", "gruneisen_parameter": 0.34, "slope_cm-1_per_GPa": 6.0, "kinetic_energy_and_motion": "O 70%, P 30%; stretches P–O"}, {"frequency_cm-1": 1258, "symmetry": "Ag", "allowed_in": "Raman", "gruneisen_parameter": 0.31, "slope_cm-1_per_GPa": 5.9, "kinetic_energy_and_motion": "O 60%, P 40%; stretches P–O antisymmetrically"}, {"frequency_cm-1": 1265, "symmetry": "Au", "allowed_in": "infrared", "gruneisen_parameter": 0.26, "slope_cm-1_per_GPa": 4.9, "kinetic_energy_and_motion": "O 58%, P 42%; stretches P–O antisymmetrically"}, {"frequency_cm-1": 1266, "symmetry": "Bu", "allowed_in": "infrared", "gruneisen_parameter": 0.24, "slope_cm-1_per_GPa": 4.7, "kinetic_energy_and_motion": "O 58%, P 42%; stretches P–O antisymmetrically"}, {"frequency_cm-1": 1287, "symmetry": "Bg", "allowed_in": "Raman", "gruneisen_parameter": 0.22, "slope_cm-1_per_GPa": 4.3, "kinetic_energy_and_motion": "O 60%, P 40%; stretches P–O"}, {"frequency_cm-1": 1295, "symmetry": "Bu", "allowed_in": "infrared", "gruneisen_parameter": 0.21, "slope_cm-1_per_GPa": 4.2, "kinetic_energy_and_motion": "O 62%, P 38%; stretches P–O antisymmetrically"}, {"frequency_cm-1": 1322, "symmetry": "Bg", "allowed_in": "Raman", "gruneisen_parameter": 0.23, "slope_cm-1_per_GPa": 4.5, "kinetic_energy_and_motion": "O 59%, P 41%; stretches P–O antisymmetrically"}, {"frequency_cm-1": 1323, "symmetry": "Ag", "allowed_in": "Raman", "gruneisen_parameter": 0.19, "slope_cm-1_per_GPa": 3.7, "kinetic_energy_and_motion": "O 61%, P 39%; stretches P–O"}, {"frequency_cm-1": 1330, "symmetry": "Au", "allowed_in": "infrared", "gruneisen_parameter": 0.23, "slope_cm-1_per_GPa": 4.5, "kinetic_energy_and_motion": "O 61%, P 39%; stretches P–O antisymmetrically"}], "bulk_modulus_GPa": 67, "percent_change_of_axes_for_1_percent_of_volume": {"a": 0.42, "b": 0.24, "c": 0.39}}, "structure": {"cell": {"a": 11.575, "b": 8.355, "c": 9.914, "beta": 119.07}, "sites": [["Cu", "4c", 0.25, 0.25, 0], ["Mg", "4e", 0, 0.5464, 0.25], ["P", "8f", 0.0103, 0.238, 0.4787], ["P", "8f", 0.1959, 0.0107, 0.7078], ["O", "8f", 0.037, 0.3767, 0.4076], ["O", "8f", 0.054, 0.2648, 0.9216], ["O", "8f", 0.0734, 0.1086, 0.1515], ["O", "8f", 0.1461, 0.1457, 0.5774], ["O", "8f", 0.1935, 0.4264, 0.7993], ["O", "8f", 0.2193, 0.0772, 0.8572]], "relaxed_in": "r²SCAN", "starting_structure": "a calculated one from the Materials Project"}, "ground_state": {"method": "r²SCAN", "program": "dft", "energy_above_hull_meV_per_atom": 4, "magnetic_order": "ferromagnetic", "kind_of_order_is_decided_in_this_method": false}, "notes_on_the_results": {"notes": ["A separate calculation of its harmonic spectrum, by frozen waves, found no imaginary mode at its own wavevectors.", "The remaining notes are on the crystal's structure and ground state.", "The magnetic order is undecided, since the lowest states are too close to rank with confidence.", "Without a U, the gap in r²SCAN of a compound with moments on an open d shell can be several times too narrow."]}, "run_times": {"this_property": ["r²SCAN relaxation in a fixed cell, 9 runs (36 atoms, 100 k-points, spin-polarised): from 50 s (5 steps) to 2.9 min (7 steps) on 16 vCPUs, summing to 16 min.", "r²SCAN finite-difference Γ-point phonons with their ground state, 3 runs (36 atoms, 60 k-points, spin-polarised): 31 to 42 min each on 16 vCPUs (Intel Xeon), summing to 1.8 h.", "Together these used 33 vCPU-hours."]}}